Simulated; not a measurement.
{"formula": "MnFe3(PO4)4", "space_group": "Pm", "property": "effective masses", "method": {"name": "r²SCAN+U without spin–orbit coupling or phonons, as the bare bands' conductivity masses, averaged over each edge's carriers at 300 K", "program": "The DFT code and BoltzTraP2 26.3.1", "known_error": "We have no test on magnets, whose masses depend strongly on the functional and the U."}, "notes": ["A carrier's mass is the harmonic mean over directions.", "The distance to the next band is the least at one k-point, among the states within 0.1 eV of the edge.", "The moments are held in their order, which a real crystal may have lost at 300 K. Another order, even of nearly the same energy, can halve or double a heavy mass.", "Values are capped at 50 mₑ. A heavier mass is only rough, and the interpolation's noise can make it far too light.", "These masses can depend strongly on the U, and with the same U two codes differed by a quarter in one of our tests. Real carriers in such a crystal may hop as small polarons, which are left out.", "The remaining notes are on the crystal's structure and ground state.", "In our tests on oxides, the gap in r²SCAN with a U missed measured ones by 0.5 eV on average, and was about as often too wide as too narrow.", "r²SCAN+U can choose the wrong magnetic order, or give one to a crystal that really has none."], "caution": "Some of these results are doubtful; see the notes after them.", "structure": {"cell": {"a": 4.802, "b": 5.84, "c": 9.797, "beta": 90.54}, "sites": [["Mn", "1a", 0.0197, 0, 0.0001], ["Fe", "1a", 0.3985, 0, 0.5072], ["Fe", "1b", 0.5016, 0.5, 0.0589], ["Fe", "1b", 0.8994, 0.5, 0.556], ["P", "1a", 0.5484, 0, 0.1845], ["P", "1a", 0.8505, 0, 0.6887], ["P", "1b", 0.0483, 0.5, 0.8755], ["P", "1b", 0.3426, 0.5, 0.3757], ["O", "1a", 0.1609, 0, 0.6647], ["O", "1a", 0.232, 0, 0.1595], ["O", "1a", 0.5978, 0, 0.3378], ["O", "1a", 0.7916, 0, 0.8415], ["O", "1b", 0.1087, 0.5, 0.724], ["O", "1b", 0.2793, 0.5, 0.2243], ["O", "1b", 0.6541, 0.5, 0.4012], ["O", "1b", 0.7388, 0.5, 0.9005], ["O", "2c", 0.1999, 0.2968, 0.9492], ["O", "2c", 0.1974, 0.2956, 0.4509], ["O", "2c", 0.6911, 0.2066, 0.1139], ["O", "2c", 0.7007, 0.2039, 0.6148]], "relaxed_in": "r²SCAN+U (U = 1.7 eV on Mn and 2.5 eV on Fe)", "starting_structure": "a calculated one from the Materials Project"}, "values": {"electron_mass_mₑ": 2.7, "electron_masses_by_direction_mₑ": {"along b": 0.99, "along a": 8.3, "along c": "over 50"}, "electron_density_of_states_mass_mₑ": 3.2, "effective_density_of_conduction_states_at_300_K_per_cm3": 1.4e+20, "distance_to_the_next_conduction_band_of_its_spin_eV": 0.68, "hole_mass_mₑ": 1.7, "hole_masses_by_direction_mₑ": {"along b": 0.62, "along a": 5.7, "along c": "over 50"}, "hole_density_of_states_mass_mₑ": 2.5, "effective_density_of_valence_states_at_300_K_per_cm3": 9.7e+19, "distance_to_the_next_valence_band_of_its_spin_eV": 0.4}, "ground_state": {"method": "r²SCAN+U", "program": "dft", "energy_above_hull_meV_per_atom": 7, "magnetic_order": "antiferromagnetic"}, "notes_on_the_results": {"notes": ["Electrons: 0.99 mₑ along b, 8.33 along a and over 100000 along c, with a harmonic mean of 2.65. Their density-of-states mass, with all bands and valleys, is 3.16 mₑ. At the edge's own wavevector, the next band of its spin lies 0.78 eV higher. Among the states within 0.1 eV of the edge, that vertical distance falls to about 0.68 eV.", "Holes: 0.62 mₑ along b, 5.74 along a and over 100000 along c, with a harmonic mean of 1.68. Their density-of-states mass, with all bands and valleys, is 2.46 mₑ. At the edge's own wavevector, the next band of its spin lies 0.51 eV lower. Among the states within 0.1 eV of the edge, that vertical distance falls to about 0.40 eV.", "The gap of these bands, 1.52 eV, is well under HSE06's, 2.90, but HSE06 can overstate the gaps of such compounds, so either may be the nearer.", "The magnetic cell is twice as large as the crystal's primitive cell. That folds the bands, so the next band can be the same one, brought from another wavevector."]}, "run_times": {"this_property": ["r²SCAN+U single point with band energies, 8 runs (48 atoms, 84 k-points, spin-polarised): from 54 s (bands at 2 k-points) to 7.3 min (bands at 240 k-points) on 16 vCPUs, summing to 31 min.", "BoltzTraP2, band interpolation and Boltzmann transport (48 atoms, 6 bands, 351 irreducible k-points): 6 s on 4 vCPUs (AMD EPYC).", "Together these used 8.2 vCPU-hours."]}}